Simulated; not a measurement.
{"formula": "YUSe4", "space_group": "C2/m", "property": "effective masses", "method": {"name": "r²SCAN+rVV10 without spin–orbit coupling or phonons, as the bare bands' conductivity masses, averaged over each edge's carriers at 300 K", "program": "The DFT code and BoltzTraP2 26.3.1"}, "notes": ["The layers lie in the bc plane.", "A carrier's mass is the harmonic mean over directions.", "The distance to the next band is the least at one k-point, among the states within 0.1 eV of the edge.", "The moments are held in their order, which a real crystal may have lost at 300 K. Another order, even of nearly the same energy, can halve or double a heavy mass.", "In reality an actinide's 5f bands are much changed by spin–orbit coupling and by correlation, which are left out, so the figures for any edge that is made of them are only a rough guide.", "The remaining notes are on the crystal's structure and ground state.", "A partly filled 5f shell has several states in r²SCAN, and a calculation can end in one that is up to 0.1 eV per atom above the lowest, with another gap and another ranking of the magnetic orders.", "The ground state's moments on uranium are the spins alone, without the orbital moments that spin–orbit coupling brings. The real moments on uranium, and their order, may be quite different, or they may vanish.", "r²SCAN puts the filled 5f levels of uranium too high and the empty ones too low, so the real gap may be much wider than r²SCAN's.", "r²SCAN+rVV10 can choose the wrong magnetic order, or give one to a crystal that really has none."], "caution": "Some of these results are doubtful; see the notes after them.", "structure": {"cell": {"a": 12.502, "b": 4.151, "c": 7.048, "beta": 101.18}, "sites": [["Y", "2a", 0, 0, 0], ["U", "2d", 0, 0.5, 0.5], ["Se", "4i", 0.1227, 0, 0.388], ["Se", "4i", 0.3772, 0, 0.1369]], "relaxed_in": "r²SCAN+rVV10", "starting_structure": "a calculated one from the Alexandria database"}, "values": {"electron_mass_mₑ": 7.4, "electron_masses_by_direction_mₑ": {"along b": 4.0, "at 10° from c": 9.4, "at 10° from the normal to the bc plane": 22}, "electron_mass_within_layers_mₑ": 5.6, "electron_density_of_states_mass_mₑ": 6.6, "effective_density_of_conduction_states_at_300_K_per_cm3": 4.2e+20, "distance_to_the_next_conduction_band_of_its_spin_eV": 0.03, "hole_mass_mₑ": 1.2, "hole_masses_by_direction_mₑ": {"at 5° from the normal to the ab plane": 0.64, "along b": 2.0, "at 5° from a": 2.9}, "hole_mass_within_layers_mₑ": 0.98, "hole_density_of_states_mass_mₑ": 2.0, "effective_density_of_valence_states_at_300_K_per_cm3": 7e+19, "distance_to_the_next_valence_band_of_its_spin_eV": 0.06}, "ground_state": {"method": "r²SCAN+rVV10", "program": "dft", "energy_above_hull_meV_per_atom": 61, "magnetic_order": "antiferromagnetic"}, "notes_on_the_results": {"notes": ["The gap of these bands, 0.98 eV, is well under HSE06's, 1.72, so their edges may be other states than the real ones, or have other shapes.", "The magnetic cell is twice as large as the crystal's primitive cell. That folds the bands, so the next band can be the same one, brought from another wavevector."], "on_the_method": {"known_error": "We have no test on magnets or on bands as narrow as its electrons', whose masses depend strongly on the functional, and whose real carriers often hop as small polarons."}}, "run_times": {"this_property": ["r²SCAN+rVV10 single point with band energies, 6 runs (12 atoms, 144 k-points, spin-polarised): from 24 s (bands at 1 k-point) to 1.9 min (bands at 320 k-points) on 16 vCPUs, summing to 6.8 min.", "BoltzTraP2, band interpolation and Boltzmann transport (12 atoms, 14 bands, 617 irreducible k-points): 12 s on 4 vCPUs (AMD EPYC).", "Together these used 1.8 vCPU-hours."]}}